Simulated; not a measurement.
{"property": "core-level binding energies and their shifts (XPS)", "surface": "bare Ir(111)", "species": "HNEt2 (diethylamine), adsorbed whole. Its N is bonded to 1 Ir of the surface.", "structure_from": "r²SCAN+rVV10 in our DFT code relaxed it, after a search with a learned potential. It's the lowest structure found in which the adsorbate stays whole, and its reactions, which may lead lower, weren't searched for. In that functional it lies at -1.77 eV from the clean slab and the free adsorbate.", "series": ["Core levels after adsorption of the secondary amines on bare Ir(111), changing the alkyl groups", "Core levels after adsorption of HNEt2 on the close-packed faces of bare metals, changing the metal"], "slab": "The slab was cut from the bulk crystal, with 4 atomic layers. The lowest 2 are held at the bulk's places. Here its cell has 64 Ir, 4 C, N and 11 H in all, on 1.02 nm², which makes 0.98 of the added species per nm².", "definition": "A binding energy is the energy that takes one electron out of that atom's core shell, with the other electrons relaxed and the nuclei held, as in the main line of an X-ray photoelectron spectrum (XPS). It counts from the Fermi level. For a shift from a gas, the clean face's work function is added. A shift is this line less the other, so that a positive one is a higher binding energy. Its initial-state part is the change in the depth of the shell's Kohn–Sham level without a hole, and its final-state part is the rest, which is negative where the hole is better screened. Satellites, multiplets and vibrations are left out.", "method": "Plane-wave PAW DFT in VASP 6.6.1, in r²SCAN, RPBE and PBEsol, all on that one structure, with a cutoff of 450 eV, real-space projectors, Gaussian smearing of 0.15 eV, a shifted 3×3 mesh, and the Coulomb kernel cut off across the vacuum. The PAW files are Ir, C, N_GW and H. Each energy is the difference of two self-consistent total energies, with and without the hole (ΔSCF). The hole is spherical and has no spin, and the rest of the core is frozen. The runs have no spin. The electron goes to the Fermi level. Our own classical correction, for a charge and its mirror image with the calculated dipole, takes out the repulsion of the hole's periodic images. Charges are Bader's, from critic2, and count the hole's own. They're only a rough guide to a shift, since a hole makes its atom's basin swell, and the border between two atoms of one element moves easily. So a species' gain of Bader electrons overstates what the hole draws from the slab, most of all where its atom is bonded to the surface. A bond here is a distance within about 0.4 Å of the sum of two covalent radii.", "scale": "The calculation gives only differences, so each functional is made to match one measured line of each element, which no shift depends on: N 1s at 405.52 eV in NH3 gas (as given by Jana and Herbert, 2023); C 1s at 290.84 eV in CH4 gas (as given by Wang and Chong, 2025); Ir 4f7/2 at 60.8 eV from the Fermi level in iridium (as given by the X-Ray Data Booklet).", "known_errors": "Our lab check was on faces of metals, clean and with atoms or small molecules. r²SCAN missed 19 measured shifts of the substrate's own top atoms by 0.07 eV on average, or 20% of their mean size (RPBE by 0.06 eV and PBEsol by 0.06 eV), and by 0.1 at most, and had the right sign in 15 of the 15 of 0.2 eV or more. It missed 34 binding energies by 0.20 eV on average, or 0.05% (RPBE by 0.26 eV and PBEsol by 0.27 eV), and by 0.7 at most. In a change of those from one species or surface to another it missed by 0.29 eV, or 23% of the changes' mean size. That met our own marks. It had no case like this one, with such a species on this sort of substrate, so these values' errors may be larger. On the molecules by which we chose the PAW files, r²SCAN's shifts differed on average from those of all-electron PySCF, whose whole core relaxes, by 0.04 eV for N (1%; 8 molecules; 0.02 eV in the final-state part alone) and 0.05 eV for C (1%; 10 molecules; 0.03 eV in the final-state part alone). No all-electron calculation has tested the frozen core of Ir. In tests on Al, Cu or Ru, a line moved by 0.02 eV on average and 0.07 at most with the holes twice as far apart, at the same coverage (6 holes, in PBEsol); by 0.01 eV on average and 0.02 at most with a finer k-mesh (6 holes, in PBEsol); by 0.04 eV on average and 0.14 at most with a cutoff of 600 eV and exact projectors (6 holes, in r²SCAN). At the top of a tall species the holes' distance moved one by 0.11 eV. No thicker slab of a metal was tested. No shift of a surface species from a free molecule was checked against measurements, and such a one also has the error of the face's vacuum level. The lines are for this coverage, and include the field of the species in the other cells. In three PBEsol tests outside metals, a quarter of the coverage moved a line by 0.14 to 0.37 eV, or 14 to 27% of the species' change to the vacuum level. A line also depends on its structure: bonds 0.02 Å shorter moved one molecule's Hf 4f by 0.22 eV.", "substrate": {"about": "Its own lines are of a hole in a supercell of 64 atoms of the bulk crystal, at the slab's calculated lattice. The scales' crystals have lattices of their own, so even a pure metal's line can differ a little from the one that sets its scale.", "binding_energy_eV": {"Ir 4f7/2": {"r²SCAN": 60.81, "RPBE": 60.81, "PBEsol": 60.81}}, "clean_face's_work_function_eV": {"r²SCAN": 5.56, "RPBE": 5.35, "PBEsol": 5.64}, "work_function_with_the_species_in_r²SCAN_eV": 4.14}, "lines": [{"line": "N 1s", "atom": "N1", "which_is": "N in HNEt2, bonded to H and 2 C, and to Ir of the surface", "atoms_like_it_with_itself": 1, "bond_lengths_ang": {"H": [1.02], "C": [1.49, 1.49], "surface Ir": [2.19]}, "height_over_the_clean_face's_outermost_heavy_atom_ang": 2.3, "binding_energy_eV": {"r²SCAN": 399.61, "RPBE": 399.67, "PBEsol": 399.7}, "shifts": [{"from": "free HNEt2's N bonded to H and 2 C", "eV": {"r²SCAN": 0.74, "RPBE": 0.62, "PBEsol": 0.81}, "initial-state_part_in_r²SCAN_eV": 3.75, "final-state_part_in_r²SCAN_eV": -3.01}], "in_r²SCAN": {"bader_charge_without_and_with_the_hole_e": [-1.08, -1.18], "species'_gain_of_bader_electrons_with_the_hole": 0.48, "correction_for_the_hole's_images_already_included_eV": -0.04}}, {"line": "C 1s", "atom": "C2", "which_is": "C in HNEt2, bonded to 2 H, N and C", "atoms_like_it_with_itself": 2, "bond_lengths_ang": {"H": [1.09, 1.1], "N": [1.49], "C": [1.52]}, "height_over_the_clean_face's_outermost_heavy_atom_ang": 3.0, "binding_energy_eV": {"r²SCAN": 285.35, "RPBE": 285.38, "PBEsol": 285.32}, "shifts": [{"from": "free HNEt2's C bonded to 2 H, N and C", "eV": {"r²SCAN": -0.33, "RPBE": -0.46, "PBEsol": -0.33}, "initial-state_part_in_r²SCAN_eV": 2.03, "final-state_part_in_r²SCAN_eV": -2.36}], "in_r²SCAN": {"bader_charge_without_and_with_the_hole_e": [0.32, -0.78], "species'_gain_of_bader_electrons_with_the_hole": 0.4, "correction_for_the_hole's_images_already_included_eV": -0.09}}, {"line": "C 1s", "atom": "C3", "which_is": "C in HNEt2, bonded to 3 H and C", "atoms_like_it_with_itself": 2, "bond_lengths_ang": {"H": [1.09, 1.09, 1.1], "C": [1.51]}, "height_over_the_clean_face's_outermost_heavy_atom_ang": 3.3, "binding_energy_eV": {"r²SCAN": 284.46, "RPBE": 284.52, "PBEsol": 284.41}, "shifts": [{"from": "free HNEt2's C bonded to 3 H and C", "eV": {"r²SCAN": -0.52, "RPBE": -0.64, "PBEsol": -0.52}, "initial-state_part_in_r²SCAN_eV": 1.7, "final-state_part_in_r²SCAN_eV": -2.22}], "in_r²SCAN": {"bader_charge_without_and_with_the_hole_e": [-0.04, -1.11], "species'_gain_of_bader_electrons_with_the_hole": 0.35, "range_of_the_like_atoms'_initial-state_shifts_from_this_one_eV": [0.0, 0.2], "correction_for_the_hole's_images_already_included_eV": -0.12}}, {"line": "Ir 4f7/2", "atom": "Ir4", "which_is": "surface Ir bonded to 9 Ir, and to N of the species", "atoms_like_it_with_itself": 1, "bond_lengths_ang": {"Ir": "2.73 to 2.76", "species N": [2.19]}, "height_over_the_clean_face's_outermost_heavy_atom_ang": 0.1, "binding_energy_eV": {"r²SCAN": 60.67, "RPBE": 60.65, "PBEsol": 60.66}, "shifts": [{"from": "the substrate's own line", "eV": {"r²SCAN": -0.14, "RPBE": -0.15, "PBEsol": -0.14}, "initial-state_part_in_r²SCAN_eV": -0.24, "final-state_part_in_r²SCAN_eV": 0.1}], "in_r²SCAN": {"bader_charge_without_and_with_the_hole_e": [0.11, -0.05], "correction_for_the_hole's_images_already_included_eV": 0.0}}], "agreement_of_the_functionals": {"shifts_whose_sign_they_agree_on": 4, "shifts_whose_sign_they_disagree_on": 0, "their_mean_span": "0.11 eV, or 26% of the shifts' mean size"}, "clean_face's_top_atoms'_binding_energies_in_r²SCAN_eV": ["Ir bonded to 9 Ir, 0.0 Å deep: 60.34", "Ir bonded to 12 Ir, 2.2 Å deep: 60.96"], "structure": {"about": "In Å, with z along the outward normal. The atoms with lines are numbered, and the rest of the species and the slab's nearest atoms follow.", "cell_ang": [[10.844, 0.0, 0.0], [-5.422, 9.391, 0.0], [0.0, 0.0, 22.0]], "atoms": ["N1 0.00 0.00 0.00", "C2 -1.24 -0.47 0.67", "C3 1.35 -1.88 1.01", "Ir4 0.02 -0.19 -2.18", "C 1.24 -0.40 0.74", "C -1.38 -0.01 2.11", "H 0.61 -2.23 1.74", "H 1.21 -2.47 0.09", "H 2.34 -2.10 1.38", "H 1.27 0.17 1.67", "H 2.08 -0.06 0.13", "H -0.03 1.02 0.02", "H -1.28 -1.56 0.57", "H -2.08 -0.08 0.07", "H -2.37 -0.28 2.47", "H -0.64 -0.46 2.77", "H -1.29 1.08 2.17", "Ir 1.39 -2.55 -2.31", "Ir -2.71 -0.18 -2.31", "Ir 2.75 -0.18 -2.31", "Ir -1.35 -2.54 -2.31", "Ir 0.02 -1.73 -4.45", "Ir 1.38 2.19 -2.31", "Ir 1.37 0.60 -4.45", "Ir -1.34 2.19 -2.31", "Ir -1.32 0.60 -4.45"]}, "run_times": ["the ground state of a slab in VASP, in PBEsol and then RPBE and then r²SCAN (80 atoms): 3,595 s on 16 vCPUs (AMD EPYC).", "a core hole of a slab in VASP, in PBEsol and then RPBE and then r²SCAN, 4 runs (80 atoms): 1,806 to 5,047 s each on 16 vCPUs (AMD EPYC, Intel Xeon)."]}